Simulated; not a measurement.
{"formula": "TiMo2Te6", "space_group": "C2/m", "property": "one free layer's structure and bands, and the energy to peel it off the crystal", "method": {"name": "r²SCAN+rVV10", "program": "dft", "known_error": "In our tests its exfoliation energies lay within the wide scatter of measurements for three crystals and 35% under the one measurement for a fourth, and of gapless layers only graphene has been compared, whose work function it put 0.3 eV too low."}, "notes": ["The layer's values leave out spin–orbit coupling.", "The shortest contact between the crystal's layers is Te–Te.", "The layer was relaxed with about 14 Å of vacuum between its images, keeping its symmetry, and wasn't tested for distortions or unstable vibrations. Its cell is converged to about 0.3% by its stress, with any steps made between relaxations in fixed cells.", "The space group and the ground state are the bulk crystal's, as are the sizes of the errors in the later notes, though their warnings about the method hold for the layer too."], "structure": {"free_layer": {"layer_group_in_its_standard_setting": "c2/m11", "cell": {"a": 3.573, "b": 9.677, "gamma": 100.64}, "columns": ["element", "x", "y", "height_Å"], "atoms": [["Ti", 0.0, 0.0, 0.0], ["Mo", 0.3125, 0.625, -0.054], ["Mo", 0.6875, 0.375, 0.054], ["Te", 0.7782, 0.5565, -1.985], ["Te", 0.439, 0.8781, -1.71], ["Te", 0.1167, 0.2334, -1.635], ["Te", 0.8833, 0.7666, 1.635], ["Te", 0.561, 0.1219, 1.71], ["Te", 0.2218, 0.4435, 1.985]], "relaxed_in": "r²SCAN+rVV10"}, "bulk_crystal": {"cell": {"a": 15.235, "b": 3.586, "c": 9.537, "beta": 113.13}, "sites": [["Ti", "2a", 0, 0, 0], ["Mo", "4i", 0.3091, 0, 0.6261], ["Te", "4i", 0.0386, 0, 0.3082], ["Te", "4i", 0.3184, 0, 0.3518], ["Te", "4i", 0.3562, 0, 0.9546]], "relaxed_in": "r²SCAN+rVV10", "starting_structure": "a calculated one from the Alexandria database"}}, "values": {"exfoliation_energy_meV_per_Å2": 21.0, "exfoliation_energy_meV_per_atom": 80, "layer_band_gap_eV": 0.0, "layer_states_at_fermi_level_per_eV_per_atom": 0.36, "layer_work_function_eV": 4.87, "layer_magnetic_order": "none", "layer_thickness_between_outermost_nuclei_Å": 3.97, "layer_strain_when_freed_percent": {"least": -0.8, "greatest": -0.4}, "layer_spacing_in_the_crystal_Å": 6.97, "shortest_contact_between_layers_Å": 3.97}, "ground_state": {"method": "r²SCAN+rVV10", "program": "dft", "energy_above_hull_meV_per_atom": 69, "magnetic_order": "none"}, "run_times": {"this_property": ["r²SCAN+rVV10 single point, 14 runs (9 atoms): from 12 s (96 k-points, cell with vacuum) to 60 s (960 k-points) on 16 vCPUs, summing to 9.4 min.", "r²SCAN+rVV10 relaxation in a fixed cell, 4 runs (9 atoms, 96 k-points, cell with vacuum): from 15 s to 30 s (both of those: 4 steps) on 16 vCPUs (Intel Xeon), summing to 94 s.", "r²SCAN+rVV10 single point with band energies (9 atoms, 96 k-points, bands at 123 k-points, cell with vacuum): 24 s on 16 vCPUs (Intel Xeon).", "Together these used 3.0 vCPU-hours."]}}